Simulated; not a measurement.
{"formula": "SrPb2O2Te", "space_group": "P2_1/m", "property": "band gap", "method": {"name": "HSE06, without phonons or spin–orbit coupling, but for the values that name the coupling", "program": "dft", "known_error": "In our tests on 56 compounds of Tl, Pb or Bi, HSE06 without spin–orbit coupling missed the measured gap by 0.5 eV on average, and was usually too wide."}, "notes": ["HSE06's band edges were sought on its k-mesh, at points where the ground state's bands lie at or near their edges, and where its own levels pointed to a narrower gap. So a place that symmetry doesn't fix is usually taken from those bands, and is only rough.", "The change that spin–orbit coupling makes to the gap is from HSE06 made self-consistent with it.", "In our tests on 16 gaps under 4 eV, HSE06 with the coupling was 0.2 eV narrower than measured on average, and it can be 1 eV narrower in an ionic crystal.", "Coordinates of k are in the reciprocal axes of the conventional cell."], "values": {"band_gap_eV": 1.89, "gap_type": "indirect", "valence_top_at": "zone-boundary point k = (0.5, 0, −0.5)", "conduction_bottom_at": "near k = (0.54, 0.13, −0.2)", "least_direct_gap_eV": 1.93, "least_direct_gap_at": "near k = (0.5, 0.14, −0.5)", "band_gap_with_spin_orbit_eV": 1.69, "gap_type_with_spin_orbit": "indirect, but nearly direct", "least_direct_gap_with_spin_orbit_eV": 1.72}, "structure": {"cell": {"a": 7.066, "b": 6.018, "c": 7.171, "beta": 105.67}, "sites": [["Sr", "2e", 0.058, 0.25, 0.3502], ["Pb", "2e", 0.3113, 0.25, 0.8695], ["Pb", "2e", 0.5813, 0.25, 0.4104], ["O", "4f", 0.2123, 0.0039, 0.6324], ["Te", "2e", 0.7727, 0.25, 0.8469]], "relaxed_in": "r²SCAN+rVV10", "starting_structure": "a calculated one from the Alexandria database"}, "ground_state": {"method": "r²SCAN+rVV10", "program": "dft", "energy_above_hull_meV_per_atom": 0, "band_gap_eV": 1.6, "band_gap_with_spin_orbit_eV": 1.4, "magnetic_order": "none"}, "run_times": {"this_property": ["HSE06 single point with band energies, 2 runs (12 atoms): 20 s (36 k-points, bands at 9 k-points) and 22 s (18 k-points, bands at 5 k-points) on 16 vCPUs.", "HSE06+SOC single point with band energies (12 atoms, 18 k-points, bands at 5 k-points): 3.3 min on 16 vCPUs (Intel Xeon).", "Together these used 63 vCPU-minutes."]}}